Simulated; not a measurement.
{"formula": "LaMn4Se8", "space_group": "R-3m", "property": "orbital make-up of the electronic states", "method": {"name": "r²SCAN+rVV10, with Löwdin's projections of the states", "program": "our DFT code", "known_error": "In our tests on 61 crystals, our DFT code and VASP agreed within 0.05 eV on a centre and 1 point on a share nine times in ten, but another choice of orbitals often changes a share by 10 to 60% of itself, and typically moves a centre by 0.1 eV, or by 0.3 for an early metal's d and 0.7 for a metal's p."}, "notes": ["Our DFT code projects the states on free atoms' orbitals, made orthogonal by Löwdin's method, and our own script averages over energy, so counts and shares are approximate.", "A shell's centre is the mean energy of the middle 80% of its filled states, over all its element's atoms, and its marks are the means around their 10% and 90% points. Its count includes its share of the bonds, so a formally empty shell has one too.", "Energies are from the Fermi level, and states are counted down to −12 eV, or −17 for La 5d and Se 4p. A shell may have gaps between its marks, so its centre is a mean and needn't be a level. Weight in a distant band can pull a mark far out, and the centre too.", "Densities of states are of both spins, and are converged to about 5%, except beside narrow peaks and in dips. Those at the Fermi level are averaged over about 0.1 eV, so beside a steep edge they take in its tail.", "The rest of the states lies in shells that aren't named, such as most elements' outer s, or in no orbital, as between the atoms. Most metals' empty p shells aren't projected on, so their neighbours' counts and shares take in part of that weight.", "The d shell of La is wide enough to take in part of the neighbours' states, so its weight in the filled states and at the Fermi level can be too high.", "The f shell of La is empty in the free atom, so its count is mixed in from other states, and its weight in the filled states and at the Fermi level depends much on the projection.", "These states are calculated without spin–orbit coupling, which would split Se 4p.", "The remaining notes are on the crystal's structure and ground state.", "Without a U, r²SCAN+rVV10 can turn an insulating sulfide or selenide with moments into a metal, as r²SCAN did GaV₄S₈ in our tests, though most such metals had no gap in HSE06 either.", "r²SCAN+rVV10 can give a metal moments that are too large, or that the real one lacks, and can choose the wrong order."], "caution": "The crystal's structure or ground state is in some doubt; see the notes after the results.", "structure": {"cell": {"a": 7.375, "c": 21.023}, "sites": [["La", "3a", 0, 0, 0], ["Mn", "3b", 0, 0, 0.5], ["Mn", "9d", 0.5, 0, 0.5], ["Se", "6c", 0, 0, 0.2319], ["Se", "18h", 0.1662, 0.8338, 0.0984]], "relaxed_in": "r²SCAN+rVV10", "starting_structure": "a calculated one from the Alexandria database"}, "values": {"filled_shells": {"La 5d": {"electrons_per_atom": 1.7, "centre_eV": null, "lower_mark_eV": null, "upper_mark_eV": -1.0}, "La 4f": {"electrons_per_atom": 0.2, "centre_eV": -1.86, "lower_mark_eV": -4.0, "upper_mark_eV": -0.2}, "Mn 3d": {"electrons_per_atom": 5.3, "centre_eV": -3.54, "lower_mark_eV": -4.8, "upper_mark_eV": -1.8}, "Se 4p": {"electrons_per_atom": 4.6, "centre_eV": -3.05, "lower_mark_eV": -4.9, "upper_mark_eV": -1.1}}, "states_at_the_fermi_level_per_eV_per_atom": 0.52, "mean_states_per_eV_per_atom_in_ranges_from_the_fermi_level": {"−1.5 to 0 eV": 0.4, "−0.3 to 0 eV": 0.49, "0 to 0.3 eV": 0.4, "0 to 1.5 eV": 0.44}, "shares_at_the_fermi_level_percent": {"Se 4p": 63, "Mn 3d": 28, "La 5d": 3, "La 4f": 1, "the rest": 4}, "states_at_the_fermi_level_per_eV_per_atom_of_its_element": {"La 5d": 0.19, "La 4f": 0.1, "Mn 3d": 0.48, "Se 4p": 0.54}}, "ground_state": {"method": "r²SCAN+rVV10", "program": "our DFT code", "energy_above_hull_meV_per_atom": 110, "magnetic_order": "ferromagnetic", "kind_of_order_is_decided_in_this_method": false}, "notes_on_the_results": {"notes": ["Part of La 5d lies far down, among the s bands, which pull its lower mark down to −13.1 eV, and can pull its centre too, which comes out at −4.30 eV, so neither is given as a value.", "Within 1.5 eV of the Fermi level the density of states, per eV and atom and averaged over about 0.1 eV, is highest (0.65) at +1.35 eV. Within 1.5 eV of the Fermi level it is lowest (0.25) at −0.75 eV.", "The remaining notes are on the crystal's structure and ground state.", "The magnetic order is undecided, since the lowest states are too close to rank with confidence.", "The Mn ions lie on a symmetry axis and, by a rough count from the net moment, may have their d level partly filled, and no run started from a Jahn–Teller distortion that alternates from ion to ion. So r²SCAN+rVV10 could have missed a gap that needs such a distortion, or an order of the orbitals or charges."]}, "run_times": {"this_property": ["Our DFT code, r²SCAN+rVV10 single point with density of states (13 atoms, 6×6×6 k-mesh, 11×11×11 k-mesh for the density of states, spin-polarised): 1.8 min on 16 vCPUs (AMD EPYC)."]}}